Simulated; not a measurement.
{"formula": "InNbO4", "space_group": "P2/c", "property": "point defect", "of": {"defect": "Cl on O's site", "site": ["O", "4g", 0.2403, 0.1188, 0.5985]}, "method": {"name": "HSE06 supercell at one k-point, with the atoms relaxed from where r²SCAN left them after a search in PBEsol, and corrected for its size, with r²SCAN's changes of energy in a larger supercell of 240 atoms", "program": "VASP 6.6.1, with our DFT code for the band gap and the permittivities, and pydefect 0.10.1 for the correction", "known_error": "Twenty donors' levels were 0.13 eV from measured ones on average, but the eight deeper than 0.1 eV were 0.3 off and the worst 1.2; those tests had no larger supercell and no relaxation in the hybrid."}, "notes": ["Only the nearest neighbours are listed, so longer bonds may be left out. An element's sites are numbered in the order in which the structure lists them.", "The remaining notes are on the crystal's structure and ground state.", "In a wide-gap oxide of Ti, V, Nb, Ta, Mo or W, the gap in r²SCAN is typically 0 to 15% below the measured edge of absorption, by our tests."], "caution": "Some of these results are doubtful; see the notes after them.", "values": {"host_band_gap_eV": 4.87, "stable_charges": [1, 0, -1], "transition_levels": [{"charges": "+1/0", "above_valence_band_eV": 4.02, "below_conduction_band_eV": 0.85}, {"charges": "0/-1", "above_valence_band_eV": 4.21, "below_conduction_band_eV": 0.67}], "capture_of_a_carrier": {"charge_before": 0, "captures": "hole", "zero_phonon_line_eV": 4.02, "relaxation_energy_eV": 0.96, "mean_phonon_energy_meV": 74, "huang_rhys_factor": 12.8, "classical_barrier_to_nonradiative_capture_eV": 2.46, "emission_peak_if_radiative_eV": 3.07, "emission_width_at_300_K_eV": 0.66}}, "structure": {"cell": {"a": 4.858, "b": 5.798, "c": 5.153, "beta": 91.02}, "sites": [["In", "2e", 0, 0.1811, 0.25], ["Nb", "2f", 0.5, 0.6782, 0.25], ["O", "4g", 0.2403, 0.1188, 0.5985], ["O", "4g", 0.2851, 0.3974, 0.0615]], "relaxed_in": "r²SCAN", "starting_structure": "a measured one from the Crystallography Open Database"}, "ground_state": {"method": "r²SCAN", "program": "our DFT code", "energy_above_hull_meV_per_atom": 0, "magnetic_order": "none"}, "notes_on_the_results": {"notes": ["Charges from +1 to −1 were calculated, in a supercell of 96 atoms whose images lie 11.3 Å apart. There, at one mean-value k-point, away from Γ, VASP relaxed 23 defect structures with PBEsol, and then, with r²SCAN, the best at each charge that the defect held. A relaxation stops, often at its first step in the second functional, once it is predicted to gain under 4 meV more in the first or 8 meV in the second, and that gain is counted. One that runs out of steps may have up to 50 meV left. The size correction (after Kumagai and Oba) uses a static permittivity of 16 to 26 by axis. Each of two sites of O had its own search through the charges. The numbers here are for the site O1, on which the defect costs least in r²SCAN, to within 0.05 eV, at a charge of 0.", "VASP then relaxed the perfect cell and four of the defect's structures in HSE06, on the same lattice. The perfect cell's atoms moved by up to 0.02 Å, which gained 0.12 eV, and the defect's structures were given the same moves beforehand. The valence-band top is the perfect cell's highest level, moved by r²SCAN's step from its k-point to the true top. The gap of 4.87 eV is HSE06's by our DFT code on r²SCAN's structure, plus the 0.07 eV by which relaxing widened it at the cell's k-point.", "With r²SCAN, VASP also relaxed the states that are stable or nearly so in a larger supercell, of 240 atoms whose images lie 15.5 Å apart, and corrected them likewise. That changed their energies by −0.02 eV at +1, −0.07 eV at 0 and +0.02 eV at −1. HSE06 wasn't run in that cell, and its energies at those charges are given the same changes.", "As the Fermi level rises through the gap, the defect's charge goes from +1 to 0, then −1. (+1/0) lies 4.02 eV above the valence-band top and 0.85 eV below the conduction-band bottom. (0/−1) lies 4.21 eV above the valence-band top and 0.67 eV below the conduction-band bottom.", "Counting from the valence-band top, the study from r²SCAN's energies, in HSE06's gap of 4.80 eV on r²SCAN's structure, has (+1/0) at 3.91 eV; (0/−1) unsettled at 4.42 eV. That study's energy at a charge of 0 isn't plain r²SCAN's, whose self-interaction tends to spread a carrier. The trapped electron's energy is taken from its orbital, as calculated in the same structure without that carrier.", "At a charge of +1, it has 2 In at 2.43 to 2.48 Å, 2 Nb at 2.43 to 3.18 Å and 6 O at 2.85 to 2.94 Å, where O had 1 Nb at 1.87 Å, 2 In at 2.16 to 2.25 Å and 6 O at 2.90 to 3.08 Å. At a charge of 0, with one unpaired electron and 83% of the atoms' spin on one Nb, it has 1 Nb at 2.39 Å, 2 In at 2.42 to 2.47 Å and 3 O at 2.81 to 2.89 Å, where O had 1 Nb at 1.87 Å, 2 In at 2.16 to 2.25 Å and 2 O at 2.94 to 3.02 Å, and lies 0.3 Å off the site. At a charge of −1, it has 2 In at 2.44 to 2.48 Å, 1 Nb at 2.44 Å and 7 O at 2.86 to 2.97 Å, where O had 1 Nb at 1.87 Å, 2 In at 2.16 to 2.25 Å and 6 O at 2.81 to 3.02 Å.", "The defect's own relaxation in HSE06 gained 0.02 eV at +1, 0.02 eV at 0 and 0.03 eV at −1. With self-interaction taken out, the study in r²SCAN traps an electron 0.90 eV from the conduction-band bottom, at a charge of 0. Methods can differ by half an eV or more on such a carrier, even on one structure.", "At a charge of 0 the defect can capture a hole from the valence-band top, which frees 4.02 eV. The atoms then move, by 2.0 amu^½ Å in mass-weighted distance, and give 0.96 eV to phonons, so the emission peaks at 3.07 eV. Of that relaxation, 0.28 eV is the correction for the cell's size, mostly for the ions' polarisation beyond it. The motion and its forces are only those within the cell. By the forces that set off that motion, the phonons' mean energy is 74 meV, and so the Huang–Rhys factor is 13. That makes the band 0.63 eV wide at half its height in the cold, and 0.66 eV at 300 K. The two states' parabolas cross 2.5 eV up, which is the classical barrier to capture without light. Any error in HSE06's gap passes into these energies. Stiff modes rule the phonons' mean energy, so the Huang–Rhys factor is a lower bound. In our one test, HSE06 put the emission of C in GaN 0.6 eV too low.", "The levels on the other site are only for information, and are from r²SCAN's energies in the first supercell, counted from HSE06's valence-band top. On O2 it costs 0.02 eV less in mid-gap, and has (+1/0) at 4.11 eV.", "The charge 0 is stable by only 0.10 eV, which is within this method's error, so it may not be stable at all. In such a compound of Nb, HSE06's gap may be too wide as well as too narrow, and the levels' depths err with it."]}, "run_times": {"this_property": ["Our DFT code, r²SCAN single point (12 atoms, 72 k-points): 4 s on 4 vCPUs (AMD EPYC 9R45).", "Our DFT code, HSE06 single point with band energies (12 atoms, 36 k-points, bands at 12 k-points): 70 s on 16 vCPUs (AMD EPYC).", "Our DFT code, r²SCAN single point with band energies (12 atoms, 128 k-points, bands at 4 k-points): 10 s on 4 vCPUs (AMD EPYC).", "Our DFT code, r²SCAN DFPT Γ-point phonons, permittivity and Born charges with their ground state (12 atoms, 72 k-points, further k-points of its own for the field's response): 79 s on 4 vCPUs (Intel Xeon Platinum 8375C).", "pydefect, finite-size charge corrections, 40 runs: 2 to 4 s each on 4 vCPUs, summing to 1.8 min.", "Its runs, timed or not, include those on the perfect crystal, and the semilocal search for the defect's structures."]}}